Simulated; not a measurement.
{"formula": "C9H13NOS2", "space_group": "P2_1/m", "property": "band gap", "method": {"name": "HSE06, without phonons or spin–orbit coupling, but for the values that name the coupling", "program": "dft", "known_error": ""}, "notes": ["HSE06's band edges were sought on its k-mesh, at points where the ground state's bands lie at or near their edges, and where its own levels pointed to a narrower gap. So a place that symmetry doesn't fix is usually taken from those bands, and is only rough.", "Coordinates of k are in the reciprocal axes of the conventional cell."], "structure": {"cell": {"a": 7.223, "b": 6.88, "c": 10.226, "beta": 108.2}, "sites": [["C", "2e", 0.0943, 0.25, 0.1901], ["C", "2e", 0.184, 0.25, 0.0754], ["C", "2e", 0.709, 0.25, 0.5038], ["C", "2e", 0.772, 0.25, 0.2354], ["C", "2e", 0.8089, 0.25, 0.0006], ["C", "4f", 0.1945, 0.5655, 0.6773], ["C", "4f", 0.3253, 0.5674, 0.5854], ["H", "2e", 0.6141, 0.25, 0.5687], ["H", "2e", 0.6217, 0.25, 0.1668], ["H", "2e", 0.8597, 0.25, 0.5735], ["H", "4f", 0.0416, 0.5577, 0.6143], ["H", "4f", 0.2255, 0.0617, 0.745], ["H", "4f", 0.2756, 0.1213, 0.0838], ["H", "4f", 0.2988, 0.0632, 0.5215], ["H", "4f", 0.4785, 0.5628, 0.6494], ["O", "2e", 0.1881, 0.25, 0.3107], ["N", "2e", 0.8906, 0.25, 0.1406], ["S", "2e", 0.575, 0.25, 0.9117], ["S", "2e", 0.9848, 0.25, 0.9166]], "relaxed_in": "r²SCAN+rVV10", "starting_structure": "a measured one from the Crystallography Open Database"}, "values": {"band_gap_eV": 3.77, "gap_type": "indirect", "valence_top_at": "Γ", "conduction_bottom_at": "near k = (0.5, 0.41, 0)", "least_direct_gap_eV": 3.84, "least_direct_gap_at": "Γ", "band_gap_with_spin_orbit_eV": 3.77}, "ground_state": {"method": "r²SCAN+rVV10", "program": "dft", "energy_above_hull_meV_per_atom": 122, "band_gap_eV": 2.96, "magnetic_order": "none"}, "notes_on_the_results": {"notes": ["Spin–orbit coupling doesn't change the gap in r²SCAN on this structure, and so is taken not to change HSE06's.", "The remaining notes are on the crystal's structure and ground state.", "Its volume ends 7% smaller than in the measured structure from which it began. The calculation leaves out thermal and zero-point expansion."]}, "run_times": {"this_property": ["HSE06 single point with band energies (52 atoms, 24 k-points, bands at 8 k-points): 24 s on 32 vCPUs (AMD EPYC).", "r²SCAN single point, 2 runs (52 atoms): 6 s (24 k-points) and 11 s (80 k-points) on 16 vCPUs (AMD EPYC).", "r²SCAN single point with band energies, 3 runs (52 atoms, 24 k-points): from 9 s (bands at 27 k-points) to 17 s (bands at 77 k-points) on 16 vCPUs (AMD EPYC), summing to 40 s.", "r²SCAN+SOC single point with band energies (52 atoms, 24 k-points, with a search for the band edges over many further k-points): 22 s on 16 vCPUs (AMD EPYC).", "Together these used 34 vCPU-minutes.", "Of these, the runs added for a study of the band edges with spin–orbit coupling (methods run: r²SCAN, r²SCAN+SOC) used 21 vCPU-minutes.", "A calculation may also rest on runs that weren't added for it."]}}